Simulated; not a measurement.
{"formula": "BaCaF4", "space_group": "I4_1/amd", "property": "spin–orbit splittings at the band edges", "method": {"name": "r²SCAN with spin–orbit coupling", "program": "dft", "known_error": "In our tests on 11 semiconductors with no atom heavier than tellurium, r²SCAN's split-off energies were typically 5% under the measured ones (in Carrier and Wei, arXiv:cond-mat/0403409), while its gaps are usually too narrow, and its spin splittings have had only one test against measurement (Sakano et al., arXiv:1205.3005)."}, "notes": ["The bands, and so the gap, were made self-consistent with spin–orbit coupling, with no atom moved.", "The crystal has an inversion, which with time reversal keeps every level twofold, so no band's spins are split.", "Coordinates of k are in the reciprocal axes of the conventional cell.", "The remaining notes are on the crystal's structure and ground state.", "The gap of a halide in r²SCAN is typically 25 to 35% too narrow, by our tests."], "structure": {"origin_choice": 2, "cell": {"a": 5.881, "c": 11.433}, "sites": [["Ba", "4a", 0, 0.75, 0.125], ["Ca", "4b", 0, 0.25, 0.375], ["F", "16f", 0.2796, 0, 0]], "relaxed_in": "r²SCAN", "starting_structure": "a calculated one from the Alexandria database"}, "values": {"r²SCAN_gap_without_the_coupling_eV": 7.38, "r²SCAN_gap_with_the_coupling_eV": 7.37, "valence_top_at": "zone-boundary point k = (0.5, 0, 0.5)", "conduction_bottom_at": "Γ", "valence_spin_splitting_meV": 0, "valence_spin_splitting_coefficient_α_eV_Å": 0, "conduction_spin_splitting_meV": 0, "conduction_spin_splitting_coefficient_α_eV_Å": 0}, "ground_state": {"method": "r²SCAN", "program": "dft", "energy_above_hull_meV_per_atom": 55, "magnetic_order": "none"}, "notes_on_the_results": {"notes": ["Without the coupling, neither edge is a threefold level that lies clear of the other bands, so no split-off energy is given."]}, "run_times": {"this_property": ["r²SCAN+SOC single point with band energies (12 atoms, 75 k-points, with a search for the band edges over many further k-points): 11 s on 16 vCPUs (AMD EPYC)."]}}